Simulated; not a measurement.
{"formula": "LaZn9In2", "space_group": "R-3m", "property": "electric field gradients and quadrupole couplings", "method": {"name": "r²SCAN", "program": "dft", "known_error": "In our tests on 74 crystals, 83 quadrupole couplings of various elements lay typically 10% from the measured ones, and within 25% four times in five, though small ones can be far off."}, "notes": ["The gradients are for atoms at rest. Vzz is the tensor's principal value of largest size. A coupling is the size of eQVzz/h, for the isotope's tabulated quadrupole moment Q (Stone, IAEA, INDC(NDS)-0833, 2021). A site's number counts its element's sites in the structure's order.", "Spin–orbit coupling is left out, which can move the gradients at and beside In. In our tests it moved some heavy elements' by next to nothing, and Bi's in Bi₂Se₃ by over half."], "caution": "Some of these results are doubtful; see the notes after them.", "structure": {"cell": {"a": 5.431, "c": 24.939}, "sites": [["La", "3a", 0, 0, 0], ["Zn", "3b", 0, 0, 0.5], ["Zn", "6c", 0, 0, 0.3318], ["Zn", "18h", 0.1655, 0.8345, 0.2484], ["In", "6c", 0, 0, 0.1393]], "relaxed_in": "r²SCAN", "starting_structure": "a calculated one from the Alexandria database"}, "values": {"sites": {"La": {"Vzz_1e21_V_per_m2": 0.65, "asymmetry": 0.0, "isotope": "139La", "quadrupole_coupling_size_MHz": 3.25, "highest_NQR_line_MHz": 0.696}, "Zn1": {"Vzz_1e21_V_per_m2": -6.13, "asymmetry": 0.0, "isotope": "67Zn", "quadrupole_coupling_size_MHz": 18.1, "highest_NQR_line_MHz": 5.43}, "Zn2": {"Vzz_1e21_V_per_m2": -3.27, "asymmetry": 0.0, "isotope": "67Zn", "quadrupole_coupling_size_MHz": 9.63, "highest_NQR_line_MHz": 2.89}, "Zn3": {"Vzz_1e21_V_per_m2": -2.18, "asymmetry": 0.16, "isotope": "67Zn", "quadrupole_coupling_size_MHz": 6.43, "highest_NQR_line_MHz": 1.92}, "In": {"Vzz_1e21_V_per_m2": -6.54, "asymmetry": 0.0, "Vzz_axis": "along c", "isotope": "115In", "quadrupole_coupling_size_MHz": 122, "highest_NQR_line_MHz": 20.4}}}, "ground_state": {"method": "r²SCAN", "program": "dft", "energy_above_hull_meV_per_atom": 120, "magnetic_order": "none"}, "notes_on_the_results": {"notes": ["By Löwdin's projections, In's p orbital along the axis of Vzz holds 1.03 electrons, and the two across it 0.91 each on average. These counts move charge from anions to cations, so they compare only between sites with like neighbours, and to about 0.03 electron. In our tests an imbalance of under 0.2 electron followed the gradient poorly.", "At La, Zn1, Zn2 and Zn3, a coarser mesh of k-points may change the gradient by up to a quarter, or by 0.04 × 10²¹ V/m² where it is small."]}, "run_times": {"this_property": ["r²SCAN single point with electric field gradients (12 atoms, 864 k-points): 12 s on 16 vCPUs (AMD EPYC).", "r²SCAN single point with electric field gradients (12 atoms, 500 k-points): 54 s on 4 vCPUs (Intel Xeon).", "r²SCAN single point (12 atoms, 500 k-points): 33 s on 4 vCPUs (Intel Xeon).", "Together these used 9.0 vCPU-minutes."]}}